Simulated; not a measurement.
{"formula": "Y2PdAg", "space_group": "Fm-3m", "property": "orbital make-up of the electronic states", "method": {"name": "r²SCAN, with Löwdin's projections of the states", "program": "our DFT code", "known_error": "In our tests on 61 crystals, our DFT code and VASP agreed within 0.05 eV on a centre and 1 point on a share nine times in ten, but another choice of orbitals often changes a share by 10 to 60% of itself, and typically moves a centre by 0.1 eV, or by 0.3 for an early metal's d and 0.7 for a metal's p."}, "notes": ["Our DFT code projects the states on free atoms' orbitals, made orthogonal by Löwdin's method, and our own script averages over energy, so counts and shares are approximate.", "A shell's centre is the mean energy of the middle 80% of its filled states, over all its element's atoms, and its marks are the means around their 10% and 90% points. Its count includes its share of the bonds, so a formally empty shell has one too.", "Energies are from the Fermi level, and states are counted down to −12 eV, or −17 for Y 4d. A shell may have gaps between its marks, so its centre is a mean and needn't be a level. Weight in a distant band can pull a mark far out, and the centre too.", "Densities of states are of both spins, and are converged to about 5%, except beside narrow peaks and in dips. Those at the Fermi level are averaged over about 0.1 eV, so beside a steep edge they take in its tail.", "The rest of the states lies in shells that aren't named, such as most elements' outer s, or in no orbital, as between the atoms. Most metals' empty p shells aren't projected on, so their neighbours' counts and shares take in part of that weight.", "The d shell of Y is wide enough to take in part of the neighbours' states, so its weight in the filled states and at the Fermi level can be too high."], "values": {"filled_shells": {"Y 4d": {"electrons_per_atom": 2.1, "centre_eV": -2.08, "lower_mark_eV": -4.9, "upper_mark_eV": -0.2}, "Pd 4d": {"electrons_per_atom": 9.3, "centre_eV": -3.24, "lower_mark_eV": -3.7, "upper_mark_eV": -2.6}, "Ag 4d": {"electrons_per_atom": 9.7, "centre_eV": -5.44, "lower_mark_eV": -5.6, "upper_mark_eV": -5.0}}, "states_at_the_fermi_level_per_eV_per_atom": 0.7, "mean_states_per_eV_per_atom_in_ranges_from_the_fermi_level": {"−1.5 to 0 eV": 0.49, "−0.3 to 0 eV": 0.67, "0 to 0.3 eV": 0.63, "0 to 1.5 eV": 0.85}, "shares_at_the_fermi_level_percent": {"Y 4d": 60, "Pd 4d": 8, "Ag 4d": 3, "the rest": 29}, "states_at_the_fermi_level_per_eV_per_atom_of_its_element": {"Y 4d": 0.84, "Pd 4d": 0.22, "Ag 4d": 0.072}}, "structure": {"cell": {"a": 7.119}, "sites": [["Y", "8c", 0.25, 0.25, 0.25], ["Pd", "4a", 0, 0, 0], ["Ag", "4b", 0.5, 0.5, 0.5]], "relaxed_in": "r²SCAN", "starting_structure": "a calculated one from the Alexandria database"}, "ground_state": {"method": "r²SCAN", "program": "our DFT code", "energy_above_hull_meV_per_atom": 31, "magnetic_order": "none"}, "notes_on_the_results": {"notes": ["Within 1.5 eV of the Fermi level the density of states, per eV and atom and averaged over about 0.1 eV, is highest (2.14) at +1.05 eV. It stays above half of that from +0.73 to +1.18 eV. Within 1.5 eV of the Fermi level it is lowest (0.14) at +1.35 eV."]}, "run_times": {"this_property": ["Our DFT code, r²SCAN single point with density of states (4 atoms, 9×9×9 k-mesh, 16×16×16 k-mesh for the density of states): 22 s on 4 vCPUs (Intel Xeon)."]}}